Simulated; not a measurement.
{"formula": "CaNi2(VO)2(PO4)4", "space_group": "Pmc2_1", "property": "magnetic ground state among collinear orders", "method": {"name": "r²SCAN+U (U = 2.4 eV on Ni and 1 eV on V)", "program": "dft", "known_error": "On oxides and halides with a U in our tests, it told rightly whether a magnet has a net moment or is an antiferromagnet in 158 of 184, missed measured ordered moments by 0.3 μB on average, and gave an order to 10 of 11 that really have none. Its competing phases and elements may have used any of our builds. Put on one zero, their energies agreed within 0.13 meV per atom in nine of ten, but about one magnetic run in fifty ended in another state."}, "notes": ["The moments are spins alone, and a site's is that within a sphere whose radius is about 0.4 of its atom's shortest bond.", "A label such as V1 counts that element's sites, in the structure's order.", "In our tests on oxides of divalent Mn or Ni, the gap in r²SCAN with a U was mostly too narrow, by up to 1.8 eV."], "caution": "Some of these results are doubtful; see the notes after them.", "structure": {"cell": {"a": 6.307, "b": 7.772, "c": 13.703}, "sites": [["Ca", "2a", 0, 0.0893, 0.0037], ["Ni", "4c", 0.2532, 0.2577, 0.2197], ["V", "2a", 0, 0.4089, 0.6015], ["V", "2b", 0.5, 0.0895, 0.8324], ["P", "2a", 0, 0.0912, 0.7718], ["P", "2a", 0, 0.3299, 0.4122], ["P", "2b", 0.5, 0.1783, 0.0163], ["P", "2b", 0.5, 0.4, 0.661], ["O", "2a", 0, 0.077, 0.2133], ["O", "2a", 0, 0.2001, 0.4993], ["O", "2a", 0, 0.245, 0.7045], ["O", "2a", 0, 0.4104, 0.1662], ["O", "2a", 0, 0.4988, 0.9792], ["O", "2b", 0.5, 0.0004, 0.4587], ["O", "2b", 0.5, 0.0899, 0.2668], ["O", "2b", 0.5, 0.2481, 0.7344], ["O", "2b", 0.5, 0.2976, 0.9282], ["O", "2b", 0.5, 0.4257, 0.2117], ["O", "4c", 0.1894, 0.0983, 0.8435], ["O", "4c", 0.2014, 0.3229, 0.3541], ["O", "4c", 0.3002, 0.186, 0.0786], ["O", "4c", 0.3005, 0.3823, 0.5985]], "relaxed_in": "r²SCAN+U (U = 2.4 eV on Ni and 1 eV on V)", "starting_structure": "a calculated one from the Materials Project"}, "values": {"magnetic_order": "ferromagnetic", "kind_of_order_is_decided_in_this_method": false, "net_moment_μB_per_formula_unit": 4.0, "magnetisation_T": 0.14, "site_moments_μB": {"Ni": 1.68, "V1": 0.08, "V2": 0.08, "O1": 0.05, "O10": 0.05}, "list_of_orders": [{"order": "parallel spins", "energy_meV_per_magnetic_atom": 0}, {"order": "spins opposed in none of the Ni–Ni pairs at 3.11 Å, all at 7.77 Å and none at 7.82 Å", "energy_meV_per_magnetic_atom": 0.3}, {"order": "spins opposed in none of the Ni–Ni pairs at 3.11 Å, none at 7.77 Å and half at 7.82 Å", "energy_meV_per_magnetic_atom": 0.4}, {"order": "spins opposed in none of the Ni–Ni pairs at 3.11 Å, all at 7.77 Å and half at 7.82 Å", "energy_meV_per_magnetic_atom": 0.4}, {"order": "spins opposed in all of the Ni–Ni pairs at 3.11 Å, none at 7.77 Å and none at 7.82 Å", "energy_meV_per_magnetic_atom": 2.3}]}, "ground_state": {"method": "r²SCAN+U", "program": "dft", "energy_above_hull_meV_per_atom": 46}, "notes_on_the_results": {"notes": ["By their coarse meshes of k-points, the list's energies can be several meV off.", "The magnetic order is undecided, since the lowest states are too close to rank with confidence. One of them has opposed spins and no net moment, and the values are for another.", "This is the lowest state found from 26 collinear starts. The list's distances and energies, per Ni, are from rougher runs with fewer k-points, on the structure relaxed from parallel spins. With the full k-points, and relaxed only where that promised a gain, the best other state of short period (spins opposed in none of the pairs at 3.11 Å, all at 7.77 Å and half at 7.82 Å) lies 0.4 meV per Ni higher. An order that turns over less often, as with two layers up and two down, or unevenly, as with one spin in four, lies closer to parallel spins, at +0.3 meV per Ni with the full k-points, but isn't counted as the best other state. At least one more order whose period is longer than the shortest in its direction lies closer too, and isn't counted either. The gap depends on the order: in r²SCAN+U and on the same k-points, another state, with opposed spins and no net moment, has a gap that is 0.05 eV wider. In the rougher runs, an opposed order at +2.3 meV per Ni has a gap in r²SCAN+U that is 0.16 eV wider than parallel spins'. The list leaves out further states, from +0.5 up."]}}